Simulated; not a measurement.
{"formula": "LiN", "space_group": "Immm", "property": "Bader charges", "method": {"name": "r²SCAN, with Bader's analysis of the density", "program": "our DFT code", "known_error": "In our tests on over 100 crystals, our DFT code's and VASP's mean charges of an element differed by 0.01 e in the median, and by about 0.3 e at most, in perchlorates, where our DFT code's match a calculation with all the electrons."}, "notes": ["A Bader charge is not an oxidation state: in a salt it's usually smaller, and in an alloy it also counts how the atoms share the space.", "Our own script averages the atoms' charges, and gives any maximum of the density on a bond between two like atoms of a non-metal or metalloid to those atoms.", "Electrons between the atoms, as in an electride, count as an atom's unless the density has a maximum there."], "values": {"mean_charges_e": {"Li": 0.88, "N": -0.88}, "mean_basin_volumes_Å3": {"Li": 3.0, "N": 14.9}}, "structure": {"cell": {"a": 3.06, "b": 4.404, "c": 10.623}, "sites": [["Li", "2a", 0, 0, 0], ["Li", "2c", 0.5, 0.5, 0], ["Li", "4i", 0, 0, 0.2479], ["N", "8l", 0, 0.3569, 0.1225]], "relaxed_in": "r²SCAN", "starting_structure": "a calculated one from the Open Quantum Materials Database"}, "ground_state": {"method": "r²SCAN", "program": "our DFT code", "energy_above_hull_meV_per_atom": 0, "magnetic_order": "none"}, "run_times": {"this_property": ["Our DFT code, r²SCAN single point with Bader charges (8 atoms, 1,296 k-points): 11 s on 4 vCPUs (AMD EPYC)."]}}